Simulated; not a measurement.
{"formula": "Ta2W2O11", "space_group": "R-3m", "property": "core-level shift in X-ray photoemission", "of": {"line": "O 1s", "reference": "IrO₂, in space group 136"}, "method": {"name": "r²SCAN without spin–orbit coupling, with a core electron taken out of one atom in a supercell of 60 atoms, and the valence electrons relaxed (ΔSCF). Our own script subtracts the reference crystal's result", "program": "VASP 6.6.1, with our DFT code and pydefect 0.10.1 for a charged supercell's images", "known_error": "In our tests on 16 lines of oxides with a gap, 11 shifts were 0.4 to 1.5 eV above the measured ones, by 1.1 on average, and the others, which were Ti's and those of the narrow-gap Bi₂O₂Se, were up to 0.8 below them."}, "notes": ["The hole leaves the supercell charged. The screening part includes a correction of +0.53 eV for its periodic images, with the electrons' permittivity of 3.7 to 4.2 that our DFT code gives in r²SCAN.", "Counted from the valence band's top, as the known error's measurements of such crystals are too, a shift tells as much of that top as of the atom's charge. Counted from the Fermi level, as most spectra are, the line would lie higher by up to that top's real distance from the conduction band. The top is r²SCAN's, whose error differs between kinds of state, so a small shift between two crystals with unlike tops may be the functional's.", "The sites of O are numbered as the structure lists them, and a value without a site is the mean over its atoms.", "A positive shift is a higher binding energy than the reference's. The initial-state part is from the level's depth in the ground state, and the screening part is positive where the hole is screened less well than in the reference. Satellites, vibrations and surfaces are left out.", "The level's depth is from the crystal's own cell, and the screening part from two runs of the supercell with the same settings, with the hole and without. There the hole's atom is a species of its own, and the others may have softer PAW files.", "The reference was calculated at its measured structure.", "The remaining notes are on the crystal's structure and ground state.", "In a wide-gap oxide of Ti, V, Nb, Ta, Mo or W, the gap in r²SCAN+rVV10 is typically 0 to 15% below the measured edge of absorption, by our tests.", "With spin–orbit coupling a gap in r²SCAN+rVV10 is usually too narrow, so it needn't be nearer the real one than the gap without."], "values": {"binding_energy_from_the_valence_band_top_eV": 528.11, "binding_energy_shift_eV": -1.89, "initial_state_part_eV": -3.42, "screening_part_eV": 1.54, "binding_energy_from_the_valence_band_top_by_site_eV": {"O1": 527.8, "O2": 527.89, "O3": 528.33}, "binding_energy_shift_by_site_eV": {"O1": -2.2, "O2": -2.11, "O3": -1.67}, "initial_state_part_by_site_eV": {"O1": -3.61, "O2": -3.6, "O3": -3.27}, "screening_part_by_site_eV": {"O1": 1.41, "O2": 1.5, "O3": 1.6}, "counted_from": "the valence band's top", "reference_counted_from": "the Fermi level"}, "structure": {"cell": {"a": 5.644, "c": 24.981}, "sites": [["Ta", "6c", 0, 0, 0.1271], ["W", "6c", 0, 0, 0.3843], ["O", "6c", 0, 0, 0.3153], ["O", "9d", 0.5, 0, 0.5], ["O", "18h", 0.1611, 0.8389, 0.0754]], "relaxed_in": "r²SCAN+rVV10", "starting_structure": "a calculated one from the Open Quantum Materials Database"}, "ground_state": {"method": "r²SCAN+rVV10", "program": "our DFT code", "energy_above_hull_meV_per_atom": 58, "magnetic_order": "none"}, "run_times": {"this_property": ["Our DFT code, r²SCAN DFPT permittivity and Born charges with their ground state (15 atoms, 49 k-points, further k-points of its own for the field's response): 13 s on 16 vCPUs (AMD EPYC).", "pydefect, image-charge correction: 2 s on 4 vCPUs (AMD EPYC).", "Its runs, timed or not, include those on its reference."]}}